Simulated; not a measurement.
{"formula": "La2NiSb2", "space_group": "P6_3/mmc", "property": "electric field gradients and quadrupole couplings", "method": {"name": "r²SCAN+rVV10", "program": "our DFT code", "known_error": "In our tests on 74 crystals, 83 quadrupole couplings of various elements lay typically 10% from the measured ones, and within 25% four times in five, though small ones can be far off."}, "notes": ["The gradients are for atoms at rest. Vzz is the tensor's principal value of largest size. A coupling is the size of eQVzz/h, for the isotope's tabulated quadrupole moment Q (Stone, IAEA, INDC(NDS)-0833, 2021). A site's number counts its element's sites in the structure's order.", "Spin–orbit coupling is left out, which can move the gradients at and beside Sb. In our tests it moved some heavy elements' by next to nothing, and Bi's in Bi₂Se₃ by over half.", "The gradient at Ni is less sure than the known error says. In our repeats of gradients over 0.3 × 10²¹ V/m² that passed our other checks, our DFT code's and VASP's sizes differed by over a quarter at 17 of 48 sites of Ni and 12 of 44 of Ir, against 4% of all others."], "caution": "Some of these results are doubtful; see the notes after them.", "structure": {"cell": {"a": 4.477, "c": 16.012}, "sites": [["La", "4f", "1/3", "2/3", 0.6211], ["Ni", "2b", 0, 0, 0.25], ["Sb", "2a", 0, 0, 0], ["Sb", "2c", "1/3", "2/3", 0.25]], "relaxed_in": "r²SCAN+rVV10", "starting_structure": "a calculated one from the Alexandria database"}, "values": {"sites": {"La": {"Vzz_1e21_V_per_m2": -1.31, "asymmetry": 0.0, "isotope": "139La", "quadrupole_coupling_size_MHz": 6.5, "highest_NQR_line_MHz": 1.39}, "Ni": {"Vzz_1e21_V_per_m2": 3.74, "asymmetry": 0.0, "isotope": "61Ni", "quadrupole_coupling_size_MHz": 14.7, "highest_NQR_line_MHz": 7.33}, "Sb1": {"Vzz_1e21_V_per_m2": 3.15, "asymmetry": 0.0, "Vzz_axis": "along c", "isotope": "121Sb", "quadrupole_coupling_size_MHz": 41.4, "highest_NQR_line_MHz": 12.4}, "Sb2": {"Vzz_1e21_V_per_m2": -8.67, "asymmetry": 0.0, "Vzz_axis": "along c", "isotope": "121Sb", "quadrupole_coupling_size_MHz": 114, "highest_NQR_line_MHz": 34.2}}}, "ground_state": {"method": "r²SCAN+rVV10", "program": "our DFT code", "energy_above_hull_meV_per_atom": 45, "magnetic_order": "none"}, "notes_on_the_results": {"notes": ["By Löwdin's projections, Sb1's p orbital along the axis of Vzz holds 1.28 electrons, and the two across it 1.30 each on average; Sb2's p orbital along the axis of Vzz holds 1.37 electrons, and the two across it 1.27 each on average. These counts move charge from anions to cations, so they compare only between sites with like neighbours, and to about 0.03 electron. In our tests an imbalance of under 0.2 electron followed the gradient poorly.", "At La and Ni, a coarser mesh of k-points may change the gradient by up to a quarter, or by 0.04 × 10²¹ V/m² where it is small."]}, "run_times": {"this_property": ["Our DFT code, r²SCAN+rVV10 single point with electric field gradients, 2 runs (10 atoms): 16 s (784 k-points) and 22 s (1,620 k-points) on 16 vCPUs (AMD EPYC).", "Our DFT code, r²SCAN+rVV10 single point (10 atoms, 363 k-points): 38 s on 4 vCPUs (AMD EPYC).", "Together these used 13 vCPU-minutes."]}}